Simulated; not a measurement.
{"formula": "RbGd2CuSe4", "space_group": "Cmcm", "property": "surface energy and band edges", "of": {"face": "(0 1 1)", "terminations": ["Se, with Rb at 0.10 Å and Gd at 0.81 Å beneath it as cut", "Cu, with Se at 0.38 Å and Se at 0.93 Å beneath it as cut"]}, "method": {"name": "r²SCAN+rVV10 on a slab, with HSE06 for the band edges that are marked so", "program": "dft", "known_error": "Magnets with a gap are untested, and on ten faces of other crystals ionisation energies were on average 0.8 eV too low in r²SCAN and 0.4 eV off in HSE06, and up to 1.7 and 1.1 too low."}, "notes": ["The slab was started in the crystal's magnetic order, and no other was tried at the face.", "The band edges are the crystal's own, and leave out the face's states in the gap, which either side may hold.", "The moments are sizes, for each element's outermost atoms, however deep those lie. Each is within a sphere whose radius is about 0.4 of its atom's shortest bond, so a change in that bond at the face changes the value by that alone.", "The cut isn't flat, but goes round some atoms.", "The cut breaks 7.2 Rb–Se (3.29 to 3.91 Å), 6.0 Gd–Se (2.84 to 2.96 Å) and 1.2 Cu–Se (2.45 Å) bonds per nm², for the two new faces together.", "The slab's two sides differ, so its energy and stress are their means, and any pair of numbers is in the order of the terminations.", "The slab's atoms weren't shaken in DFT, so any distortion that orders the orbitals at the face may have been missed. In our tests with a U on six faces whose ions have a choice of orbitals, shaking lowered two surface energies, by 12 and 23%.", "The slab is bare and stoichiometric. A learned potential (PET-OMat, with Tb for Gd) chose its cut and starting positions, from which r²SCAN+rVV10 relaxed it, with its middle held. A reconstruction may have been missed.", "The remaining notes are on the crystal's structure and ground state.", "r²SCAN+rVV10 can choose the wrong magnetic order, or give one to a crystal that really has none."], "caution": "The crystal's structure or ground state is in some doubt; see the notes after the results.", "values": {"mean_surface_energy_J_per_m2": 0.65, "ionisation_energy_eV": [3.99, 5.05], "electron_affinity_eV": [2.9, 3.97], "ionisation_energy_hse06_eV": [4.43, 5.49], "electron_affinity_hse06_eV": [2.75, 3.81], "filled_surface_states_above_valence_top_eV": 0.24, "mean_tensile_surface_stress_averaged_over_directions_N_per_m": 0.3, "outer_atoms_move_out_from_slab_middle_A": [{"Se": 0.06}, {"Cu": -0.32}], "moment_within_spheres_of_topmost_atoms_μB": [{"Gd": 6.98}, {"Gd": 6.98}], "their_moment_within_spheres_in_the_crystal_μB": [{"Gd": 6.98}, {"Gd": 6.98}]}, "structure": {"cell": {"a": 4.139, "b": 14.245, "c": 14.341}, "sites": [["Rb", "4c", 0, 0.1089, 0.25], ["Gd", "8f", 0, 0.3655, 0.0627], ["Cu", "4c", 0, 0.8372, 0.25], ["Se", "4a", 0, 0, 0], ["Se", "4c", 0, 0.4293, 0.25], ["Se", "8f", 0, 0.2633, 0.6117]], "relaxed_in": "r²SCAN+rVV10", "starting_structure": "a measured one from the Crystallography Open Database", "slab": {"atoms": 64, "thickness_A": 20.2, "surface_cell": {"a": 4.14, "b": 20.21, "gamma": 90.0}}}, "ground_state": {"method": "r²SCAN+rVV10", "program": "dft", "energy_above_hull_meV_per_atom": 0, "magnetic_order": "antiferromagnetic"}, "notes_on_the_results": {"notes": ["The remaining notes are on the crystal's structure and ground state.", "At its size, the gap in r²SCAN+rVV10 is typically 20 to 40% too narrow, by our tests, and can be under half the real one."]}, "run_times": {"this_property": ["The learned potential PET-OMat, first guess at the structure, which DFT may not use (16 atoms): 9 s on 4 vCPUs (AMD EPYC).", "The learned potential PET-OMat, screening and relaxations of candidate slabs, 4 runs (at most 96 atoms): from 42 s (1 face) to 8.2 min (14 faces) on 16 vCPUs (AMD EPYC), summing to 12 min.", "r²SCAN+rVV10 single point, 18 runs (spin-polarised): from 19 s (16 atoms, 15 k-points, cell with vacuum) to 9.7 min (64 atoms, 42 k-points, cell with vacuum) on 16 vCPUs, summing to 42 min.", "r²SCAN+rVV10 single point, 3 runs (16 atoms, spin-polarised): from 39 s (9 k-points, cell with vacuum) to 1.7 min (30 k-points) on 4 vCPUs (Intel Xeon), summing to 3.7 min.", "r²SCAN+rVV10 relaxation in a fixed cell, 7 runs (spin-polarised, cell with vacuum): from 22 s (16 atoms, 16 k-points, 5 steps) to 7.9 min (64 atoms, 12 k-points, 7 steps) on 16 vCPUs, summing to 22 min.", "r²SCAN+rVV10 relaxation in a fixed cell (128 atoms, 4 k-points, spin-polarised, cell with vacuum, 6 steps): 14 min on 32 vCPUs (Intel Xeon).", "r²SCAN+rVV10 single point with band energies, 4 runs (spin-polarised, cell with vacuum): from 96 s (32 atoms, 15 k-points, bands at 32 k-points) to 18 min (128 atoms, 4 k-points, bands at 12 k-points) on 16 vCPUs (AMD EPYC), summing to 31 min.", "r²SCAN+rVV10 single point with band energies (16 atoms, 20 k-points, bands at 1 k-point, spin-polarised): 73 s on 4 vCPUs (Intel Xeon).", "HSE06 single point, 4 runs (spin-polarised): from 75 s (16 atoms, 9 k-points, cell with vacuum) to 13 min (32 atoms, 8 k-points, cell with vacuum) on 16 vCPUs, summing to 23 min.", "HSE06 single point, out of memory (80 atoms, 4 k-points, spin-polarised, cell with vacuum): 25 s on 16 vCPUs (AMD EPYC).", "Together these used 42 vCPU-hours.", "These runs were for 4 cuts of its faces together."]}}